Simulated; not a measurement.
{"formula": "Sr2Pd3PtZn4", "space_group": "P-4m2", "property": "relaxed structure and formation energy", "method": {"name": "r²SCAN", "program": "our DFT code", "known_error": "On alloys and other crystals with few anions or none in our tests, it missed measured formation enthalpies by 0.05 eV per atom and volumes by 1.5% on average. Its competing phases and elements may have used any of our builds. Put on one zero, their energies agreed within 0.13 meV per atom in nine of ten, but about one magnetic run in fifty ended in another state."}, "notes": ["A learned potential took the relaxation's first steps, and DFT finished it. No distortion of lower symmetry was looked for, except any that an order of spins or orbitals brings, so the crystal may be unstable against one.", "The values with spin–orbit coupling rest on a further run, with no atom moved. All the others leave it out. In our tests on six compounds, our DFT code and VASP differed by 0.01 eV per atom on average in the coupling's effect on the formation energy.", "The hull is built from a list of measured and predicted phases of these elements, in the same method. Most of those were relaxed by a learned potential and then loosely by DFT, which in a few left the potential's cell as it was.", "In our tests the cohesive energies of 22 transition metals missed by 0.4 eV per atom on average, and a compound carries its elements' errors in proportion.", "The states at the Fermi level are averaged over about 0.1 eV.", "A label such as Pd1 counts that element's sites, in the structure's order.", "Our list of phases has no other structure of this formula, so none was compared."], "values": {"formation_energy_eV_per_atom": -0.63, "energy_above_hull_meV_per_atom": 34, "cohesive_energy_eV_per_atom": 3.38, "band_gap_eV": 0.0, "states_at_fermi_level_per_eV_per_atom": 0.25, "unenhanced_sommerfeld_coefficient_mJ_per_K2_per_mol_of_atoms": 0.58, "density_g_per_cm3": 8.06, "volume_Å3_per_atom": 19.59, "magnetic_order": "none", "formation_energy_with_spin_orbit_eV_per_atom": -0.618, "band_gap_with_spin_orbit_eV": 0.0, "states_at_fermi_level_with_spin_orbit_per_eV_per_atom": 0.26, "dimensions_of_bonding": 3, "is_polar": false, "nearest_neighbours_Å": {"Pd–Zn": 2.54, "Pt–Zn": 2.55, "Sr–Zn": 3.3}, "neighbours": {"Sr": "8 Zn (4 at 3.30 and 4 at 3.44 Å), 6 Pd (2 at 3.31 and 4 at 3.37 Å) and 2 Pt at 3.31 Å", "Pd1": "4 Zn at 2.55 Å, 4 Pt at 3.08 Å and 4 Sr at 3.31 Å [distorted cuboctahedron]", "Pd2": "5 Zn at 2.54 Å and 4 Sr at 3.37 Å", "Pt": "4 Zn at 2.55 Å, 4 Pd at 3.08 Å and 4 Sr at 3.31 Å [distorted cuboctahedron]", "Zn1 and Zn2": "4 Pd at 2.54 Å, 4 Zn at 3.08 Å and 4 Sr at 3.44 Å", "Zn3": "3 Pd (1 at 2.54 and 2 at 2.55 Å), 2 Pt at 2.55 Å and 4 Sr at 3.30 Å"}, "lowest_mixture_of_other_formulas": [{"formula": "SrPd3Zn2", "space_group": "P6/mmm", "share_of_atoms": 0.3, "formation_energy_eV_per_atom": -0.676, "structure_is_from": "Alexandria"}, {"formula": "SrPd2Zn3", "space_group": "P6/mmm", "share_of_atoms": 0.3, "formation_energy_eV_per_atom": -0.558, "structure_is_from": "OQMD"}, {"formula": "SrPtZn", "space_group": "P6_3/mmc", "share_of_atoms": 0.3, "formation_energy_eV_per_atom": -0.778, "structure_is_from": "Alexandria"}, {"formula": "PdZn", "space_group": "P4/mmm", "share_of_atoms": 0.1, "formation_energy_eV_per_atom": -0.596, "structure_is_from": "the Materials Project"}], "energy_above_that_mixture_meV_per_atom": 34}, "structure": {"cell": {"a": 4.361, "c": 10.301}, "sites": [["Sr", "2g", 0, 0.5, 0.2421], ["Pd", "1a", 0, 0, 0], ["Pd", "2g", 0, 0.5, 0.6258], ["Pt", "1b", 0.5, 0.5, 0], ["Zn", "1c", 0.5, 0.5, 0.5], ["Zn", "1d", 0, 0, 0.5], ["Zn", "2g", 0, 0.5, 0.8725]], "relaxed_in": "r²SCAN", "before_relaxation": {"source": "a calculated one from the Alexandria database", "space_group": "P-4m2", "cell": {"a": 4.399, "c": 10.456}, "sites": [["Sr", "2g", 0, 0.5, 0.2423], ["Pd", "1a", 0, 0, 0], ["Pd", "2g", 0, 0.5, 0.6279], ["Pt", "1b", 0.5, 0.5, 0], ["Zn", "1c", 0.5, 0.5, 0.5], ["Zn", "1d", 0, 0, 0.5], ["Zn", "2g", 0, 0.5, 0.872]]}}, "notes_on_the_results": {"notes": ["The formation energy is relative to fcc Sr (ferromagnetic in r²SCAN, unlike the real metal; the moments lower that metal by about 8 meV per Sr atom), fcc Pd (ferromagnetic in r²SCAN, unlike the real metal; the moments lower that metal by about 10 meV per Pd atom), fcc Pt and hcp Zn.", "No lower state came from starting with parallel spins.", "Its electrons could fill whole bands, but these overlap the next by at least 1.58 eV."]}, "run_times": {"relaxation_and_ground_state": ["The learned potential PET-MAD, first guess at the structure, which DFT may not use (10 atoms): 17 s on 4 vCPUs (Intel Xeon).", "Our DFT code, r²SCAN single point, 5 runs (10 atoms): from 13 s (192 k-points, light settings) to 31 s (432 k-points) on 4 vCPUs (AMD EPYC), summing to 1.8 min.", "Our DFT code, r²SCAN relaxation (10 atoms, 196 k-points, 5 steps): 37 s on 4 vCPUs (AMD EPYC).", "Our DFT code, r²SCAN relaxation (10 atoms, 432 k-points, 4 steps): 15 s on 16 vCPUs (AMD EPYC).", "Our DFT code, r²SCAN single point with band energies (10 atoms, 256 k-points, bands at 115 k-points): 16 s on 16 vCPUs (AMD EPYC).", "Our DFT code, r²SCAN single point with density of states (10 atoms, 147 k-points, 1,176-point k-mesh for the density of states): 14 s on 16 vCPUs (AMD EPYC).", "Our DFT code, r²SCAN+SOC single point with density of states (10 atoms, 147 k-points, 1,176-point k-mesh for the density of states): 44 s on 16 vCPUs (AMD EPYC).", "Together these used 34 vCPU-minutes."]}}